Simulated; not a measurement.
{"formula": "TbPdIn", "space_group": "P-62m", "property": "Bader charges", "method": {"name": "r²SCAN, with Bader's analysis of the density", "program": "our DFT code", "known_error": "In our tests on ten compounds of lanthanides with 4f in the core, our DFT code's charge on the lanthanide was 0.03 to 0.08 e higher than VASP's, and no other element's differed by more."}, "notes": ["Sites are numbered by element in the order of the structure's list, and are given only where an element's atoms differ by 0.05 e or more.", "A Bader charge is not an oxidation state: in a salt it's usually smaller, and in an alloy it also counts how the atoms share the space.", "Our own script averages the atoms' charges, and gives any maximum of the density on a bond between two like atoms of a non-metal or metalloid to those atoms.", "Electrons between the atoms, as in an electride, count as an atom's unless the density has a maximum there.", "The remaining notes are on the crystal's structure and ground state.", "Tb is calculated as trivalent, with its 4f electrons held in the core, so their moment and levels are left out. Its PAW file is pslibrary's, regenerated with an added f projector that was set by agreement with VASP."], "caution": "The crystal's structure or ground state is in some doubt; see the notes after the results.", "structure": {"cell": {"a": 7.697, "c": 3.818}, "sites": [["Tb", "3f", 0.4085, 0, 0], ["Pd", "1a", 0, 0, 0], ["Pd", "2d", "1/3", "2/3", 0.5], ["In", "3g", 0.7412, 0, 0.5]], "relaxed_in": "r²SCAN", "starting_structure": "a calculated one from the Materials Project"}, "values": {"mean_charges_e": {"Tb": 1.55, "Pd": -1.34, "In": -0.21}, "charges_of_unlike_sites_e": {"Pd1": -1.13, "Pd2": -1.45}, "mean_basin_volumes_Å3": {"Tb": 17.7, "Pd": 24.4, "In": 23.3}}, "ground_state": {"method": "r²SCAN", "program": "our DFT code", "energy_above_hull_meV_per_atom": 0, "magnetic_order_without_4f_moments": "none"}, "notes_on_the_results": {"notes": ["The remaining notes are on the crystal's structure and ground state.", "Learned potentials relaxed some other structures of this formula and put them higher, and DFT didn't calculate them, so one may still be lower."]}, "run_times": {"this_property": ["Our DFT code, r²SCAN single point with Bader charges (9 atoms, 637 k-points): 33 s on 4 vCPUs (AMD EPYC)."]}}